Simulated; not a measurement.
{"formula": "BaZrO3", "space_group": "R-3c", "property": "point defect", "of": {"defect": "Nb on Zr's site"}, "method": {"name": "DD-RSH-CAM supercell at one k-point, with the atoms held where r²SCAN left them after a search in PBEsol, and corrected for its size", "program": "VASP 6.6.1, with our DFT code for the band gap and the permittivities, and pydefect 0.10.1 for the correction", "known_error": "Seventeen donors' levels were 0.19 eV from measured ones on average, but the six deeper than 0.1 eV were 0.4 off and the worst 1.7."}, "notes": ["Charges from +1 to −3 were calculated, in a supercell of 60 atoms whose images lie 10.3 Å apart. There, at one mean-value k-point, away from Γ, VASP relaxed 18 defect structures with PBEsol, and then, with r²SCAN, the best at each charge that the defect held. A relaxation stops, often at its first step in the second functional, once it is predicted to gain under 4 meV more in the first or 8 meV in the second, and that gain is counted. One that runs out of steps may have up to 50 meV left. The size correction (after Kumagai and Oba) uses a static permittivity of 53 to 54 by axis.", "VASP then ran DD-RSH-CAM on six of the defect's structures and on the perfect cell, with the atoms held. Those are the states that were stable in r²SCAN or might become so, with any other spin that lay lowest in PBEsol but that neither of the two could hold, and the hybrid hasn't tested any other charge. The valence-band top is the perfect cell's highest level, moved by r²SCAN's step from its k-point to the true top, and the gap of 5.8 eV is DD-RSH-CAM's by our DFT code. DD-RSH-CAM's share of exact exchange falls from 100% at short range to 22% at long range, which is the inverse of the crystal's electronic permittivity, and is half way between at 0.3 Å. Where a band edge is made of d levels whose shell isn't full, DD-RSH-CAM's gap can be far too wide: by 1 to 3 eV in the monoxides from MnO to NiO (Liu et al., 2020, J. Phys.: Condens. Matter 32, 015502). In our tests it is 0.7 eV too wide in TiO₂, whose shell is empty, and in LiCoO₂, whose cobalt has no moment, it is 6.5 eV where HSE06 gives 4.2.", "Where Nb has a partly filled d or f shell, its levels are less sure, since its structures and spins come from semilocal functionals, and a hybrid too can misplace such a shell.", "Each charge's spin was chosen at a k-point that splits degenerate levels, and in PBEsol unless another came close there, so a higher one may be the true one. Only the nearest neighbours are listed, so longer bonds may be left out.", "The remaining notes are on the crystal's structure and ground state.", "The gap in r²SCAN is typically 20 to 30% too narrow, by our tests."], "caution": "Some of these results are doubtful; see the notes after them.", "structure": {"cell": {"a": 5.947, "c": 14.564}, "sites": [["Ba", "6a", 0, 0, 0.25], ["Zr", "6b", 0, 0, 0], ["O", "18e", 0.4921, 0, 0.25]], "relaxed_in": "r²SCAN", "starting_structure": "a calculated one from the Open Quantum Materials Database"}, "values": {"host_band_gap_eV": 5.83, "stable_charges": [1, 0, -1, -2], "transition_levels": [{"charges": "+1/0", "above_valence_band_eV": 4.46, "below_conduction_band_eV": 1.37}, {"charges": "0/-1", "above_valence_band_eV": 5.03, "below_conduction_band_eV": 0.8}, {"charges": "-1/-2", "above_valence_band_eV": 5.5, "below_conduction_band_eV": 0.33}]}, "ground_state": {"method": "r²SCAN", "program": "our DFT code", "energy_above_hull_meV_per_atom": 0, "magnetic_order": "none"}, "notes_on_the_results": {"notes": ["As the Fermi level rises through the gap, the defect's charge goes from +1 to 0, then −1, then −2. (+1/0) lies 4.46 eV above the valence-band top and 1.37 eV below the conduction-band bottom. (0/−1) lies 5.03 eV above the valence-band top and 0.80 eV below the conduction-band bottom. (−1/−2) lies 5.50 eV above the valence-band top and 0.33 eV below the conduction-band bottom.", "Counting from the valence-band top, the study from r²SCAN's energies, in HSE06's gap of 4.7 eV, has (+1/0) at 3.72 eV; (0/−2) unsettled at 4.59 eV. That puts (+1/0) 0.98 eV below HSE06's conduction-band bottom. That study's energy at a charge of 0 isn't plain r²SCAN's, whose self-interaction tends to spread a carrier. The trapped electron's energy is taken from its orbital, as calculated in the same structure without that carrier.", "At a charge of +1, it has 6 O at 2.03 Å, where Zr had 6 O at 2.10 Å. At a charge of 0, with one unpaired electron and 86% of the atoms' spin on one Nb, it has 6 O at 2.03 to 2.11 Å, where Zr had 6 O at 2.10 Å. At a charge of −1, with two unpaired electrons and 86% of the atoms' spin on one Nb, it has 6 O at 2.10 to 2.16 Å, where Zr had 6 O at 2.10 Å. At a charge of −2, with three unpaired electrons and 74% of the atoms' spin on one Nb, it has 6 O at 2.16 Å, where Zr had 6 O at 2.10 Å.", "In DD-RSH-CAM some of the charge is in a band at a charge of −3, so that state is left out.", "At a charge of −2, DD-RSH-CAM leaves a force of 1.0 eV/Å, net of any in the perfect cell, on an atom, so that state might gain up to some tenths of an eV by relaxing. With self-interaction taken out, the study in r²SCAN traps an electron 0.98 eV from the conduction-band bottom, at a charge of 0. Methods can differ by half an eV or more on such a carrier, even on one structure.", "The remaining notes are on the crystal's structure and ground state.", "The crystal's structure is within 0.1 Å of space group Pm-3m."]}, "run_times": {"this_property": ["Our DFT code, r²SCAN DFPT permittivity and Born charges with their ground state (10 atoms, 4×4×4 k-mesh, further k-points of its own for the field's response): 17 s on 4 vCPUs (AMD EPYC).", "Our DFT code, RPA@r²SCAN dielectric matrix at one q-point with its ground state (10 atoms, 4 k-points, 1,335 empty bands, 150 eV screening cutoff): 12 s on 16 vCPUs (AMD EPYC).", "Our DFT code, DD-RSH-CAM single point (10 atoms, 50 k-points): 19 s on 16 vCPUs (AMD EPYC).", "Our DFT code, r²SCAN single point, 2 runs (10 atoms): 6 s (4×4×4 k-mesh) and 10 s (7×7×7 k-mesh) on 4 vCPUs (AMD EPYC).", "Our DFT code, HSE06 single point (10 atoms, 50 k-points): 11 s on 16 vCPUs (AMD EPYC).", "Our DFT code, r²SCAN single point with band energies (10 atoms, 5×5×5 k-mesh, bands at 4 k-points): 7 s on 4 vCPUs (AMD EPYC).", "Our DFT code, r²SCAN DFPT Γ-point phonons, permittivity and Born charges with their ground state (10 atoms, 4×4×4 k-mesh, further k-points of its own for the field's response): 14 s on 16 vCPUs (AMD EPYC).", "pydefect, finite-size charge corrections, 30 runs: 2 to 3 s each on 4 vCPUs (AMD EPYC), summing to 68 s.", "Its runs, timed or not, include those on the perfect crystal, and the semilocal search for the defect's structures."]}}